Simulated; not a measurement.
{"formula": "ZnCO3", "space_group": "R-3c", "property": "point defect", "of": {"defect": "Cl on O's site"}, "method": {"name": "HSE06 supercell at one k-point, with the atoms held where r²SCAN left them after a search in PBEsol, and corrected for its size", "program": "VASP 6.6.1, with our DFT code for the band gap and the permittivities, and pydefect 0.10.1 for the correction", "known_error": "Twenty donors' levels were 0.13 eV from measured ones on average, but the eight deeper than 0.1 eV were 0.3 off and the worst 1.2."}, "notes": ["Charges from +1 to −1 were calculated, in a supercell of 110 atoms whose images lie 10.3 Å apart. There, at one mean-value k-point, away from Γ, VASP relaxed eleven defect structures with PBEsol, and then, with r²SCAN, the best at each charge that the defect held. A relaxation stops, often at its first step in the second functional, once it is predicted to gain under 4 meV more in the first or 8 meV in the second, and that gain is counted. One that runs out of steps may have up to 50 meV left. The size correction (after Kumagai and Oba) uses a static permittivity of 8.9 to 10.1 by axis.", "Only the nearest neighbours are listed, so longer bonds may be left out.", "The remaining notes are on the crystal's structure and ground state.", "The gap in r²SCAN is typically 20 to 30% too narrow, by our tests."], "caution": "Some of these results are doubtful; see the notes after them.", "structure": {"cell": {"a": 4.65, "c": 14.959}, "sites": [["Zn", "6b", 0, 0, 0], ["C", "6a", 0, 0, 0.25], ["O", "18e", 0.2763, 0, 0.25]], "relaxed_in": "r²SCAN", "starting_structure": "a measured one from the Crystallography Open Database"}, "values": {"host_band_gap_eV": 5.83, "stable_charges": [1, -1], "transition_levels": [{"charges": "+1/-1", "above_valence_band_eV": 3.98, "below_conduction_band_eV": 1.84}]}, "ground_state": {"method": "r²SCAN", "program": "our DFT code", "energy_above_hull_meV_per_atom": 0, "magnetic_order": "none"}, "notes_on_the_results": {"notes": ["VASP then ran HSE06 on three of the defect's structures and on the perfect cell, with the atoms held. Those are the states that were stable in r²SCAN or might become so, and the hybrid hasn't tested any other charge. The valence-band top is the perfect cell's highest level, moved by r²SCAN's step from its k-point to the true top, and the gap of 5.8 eV is HSE06's by our DFT code.", "As the Fermi level rises through the gap, the defect's charge goes from +1 to −1. (+1/−1) lies 3.98 eV above the valence-band top and 1.84 eV below the conduction-band bottom. It takes more than one electron at once (negative U), and there the charge 0 lies 0.25 eV higher.", "Counting from the valence-band top, the study from r²SCAN's energies, in the same gap, has (+1/−1) at 3.90 eV.", "At a charge of +1, it has 1 C at 1.76 Å and 2 Zn at 2.37 Å, where O had 1 C at 1.29 Å and 2 Zn at 2.11 Å. At a charge of −1, it has 2 Zn at 2.21 Å and 1 O at 2.59 Å, where O had 1 C at 1.29 Å, 2 Zn at 2.11 Å and 1 O at 2.23 Å (of which 1 C is now 2.71 Å away), and one C atom has moved 1.3 Å away from the defect's site.", "HSE06 often makes so wide a gap too narrow, by a few tenths of an eV or, in the widest, by over 2 eV, so levels may lie further from one edge or both than is given, and one just inside the true gap may be missed.", "The remaining notes are on the crystal's structure and ground state.", "Learned potentials relaxed some other structures of this formula and put them higher, and DFT didn't calculate them, so one may still be lower."]}, "run_times": {"this_property": ["Our DFT code, r²SCAN single point (10 atoms, 100 k-points): 6 s on 4 vCPUs (AMD EPYC).", "Our DFT code, HSE06 single point with band energies (10 atoms, 4×4×4 k-mesh, bands at 2 k-points): 12 s on 16 vCPUs (AMD EPYC).", "Our DFT code, r²SCAN single point with band energies (10 atoms, 200 k-points, bands at 4 k-points): 6 s on 4 vCPUs (AMD EPYC).", "Our DFT code, r²SCAN DFPT Γ-point phonons, permittivity and Born charges with their ground state (10 atoms, 100 k-points, further k-points of its own for the field's response): 12 s on 16 vCPUs (AMD EPYC).", "pydefect, finite-size charge corrections, 12 runs: 2 to 3 s each on 4 vCPUs, summing to 26 s.", "Its runs, timed or not, include those on the perfect crystal, and the semilocal search for the defect's structures."]}}